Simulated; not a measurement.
{"defect": "N in place of O", "place": "6.4 Å into the amorphous InGa₃Zn₂O₈ from interface 1, amorphous InGa₃Zn₂O₈ under amorphous HfO₂", "stack": "amorphous HfO₂ on amorphous InGa₃Zn₂O₈", "series": ["N on the O site in a stack of amorphous HfO₂ on amorphous InGa₃Zn₂O₈, by its depth at interface 1, amorphous InGa₃Zn₂O₈ under amorphous HfO₂"], "model": "The clean cell has 260 atoms and is 11.0 × 11.0 Å in the plane. It repeats 14 Å of amorphous InGa₃Zn₂O₈ and 12 Å of amorphous HfO₂, with no vacuum. The periodic stack has 14 Å of amorphous InGa₃Zn₂O₈ and 12 Å of amorphous HfO₂, with two abrupt interfaces and no hydrogen. Both glasses were melted and quenched together, with walls to keep their cations from mixing, on the learned potential NEP89, and then annealed on the learned potential PET-MAD, while a restraint kept the layers from polarising along the normal. This one was chosen from 8 that r²SCAN relaxed, by their energies, gaps, built-in fields and odd coordinations. It was quenched as InGaZnO₄, and Ga then replaced half of the In, evenly in depth and on the sites with fewer neighbours. r²SCAN aged it by keeping whichever of 601 local disturbances lowered it, and relaxed its atoms and its period at a fixed area. The glass rearranged on that replacement, with atoms moving by up to 2.3 Å, so a site may have other neighbours than in the InGaZnO₄ stack. It is one model of many possible local structures.", "method": "Plane-wave PAW DFT in our DFT code, with waves that fade out about a cutoff of 510 eV and end at 561, the one k-point (¼, ¼, ¼) and 0.01 eV of Gaussian smearing. The meta-GGA r²SCAN and the screened hybrid HSE06 each relaxed all the atoms, at a fixed lattice. The learned potential PET-MAD, which knows no charge, relaxed 50 starts near this site and proposed 15 forms. Rough neutral single points, and then the relaxed states' orbitals, suggested which charges could be stable with the Fermi level between about 0.0 and 3.1 eV on HSE06's scale below. No charge past ±4 was tried, nor past ±2 in a cell that differs from the clean one only by an O atom or an added H. This case is an exception, as its search went on to +5. r²SCAN relaxed the likeliest forms, and some that were built by rule, with the charge +5, +4, +3, +1, 0 or −1. In each charge that it held, it also relaxed any new form among the lowest two that another learned potential found from those forms and 32 or more distortions. That search had two rounds, whose starts and forms are counted together, repeats included. The second had more and other distortions, and handed up to twice as many forms to r²SCAN. There were also starts with the guest bonded to nearby O atoms, as nitrite, sulfite or selenite, and with any H of its own as a proton beside it. In the end, in the model of the images, one Gaussian and its dipole were replaced, unless that gave a lower energy, by three Gaussian charges of either sign, at the defect's centre and 4 Å above and below it, which add up to its own and are fitted to the far atoms' potential. The forms were then ranked again. HSE06 relaxed the lowest of them and further starts, with the charge +5, +4, +3, +1, 0 or −1. Each charge's lowest state was then solved again, in every functional, with a free spin and a search for lower electronic states. A charge counts only if it stays at the defect. Its periodic images are removed by this study's own solution of Komsa and Pasquarello's model, with a Gaussian charge and a fitted dipole between layers of calculated permittivity, lined up at the far atoms. As a check, HSE06 relaxed each state again in a cell of twice the area, without that search. A layer's band edges are calculated apart, in the same functional on a k-mesh, and lined up by the potential at its inner atoms. They are the bulk material's, and lack a thin layer's confinement, though a monolayer's are those of the lone sheet. A crystal's have r²SCAN's shift from spin–orbit coupling, which nothing else has, and a glass's lie in the tails of its bands. No energy has vibrations or temperature.", "known_errors": "Against 10 measured levels of dangling bonds at Si and SiC under SiO₂, HSE06 was 0.58 eV off on average (28% of the gap). That failed our check, as it did no better between like cases than predicting no change. On Si its +1/0 levels were on average 0.31 eV too low (28%), and its 0/−1 levels 0.13 eV too high (12%). On SiC those of a C adatom over a second-layer C, which may not be the measured centre, were 2.01 eV too high (62%). Against 46 measured levels of main-group defects in bulk crystals, placed in the middle of such stacks' channels, HSE06 gave a value for 43, and was 0.13 eV off on average (7% of the gap). That missed our marks, but beat predicting no change between like cases. Against 24 measured levels of transition metals placed likewise, HSE06 was 0.18 eV off on average (13% of the gap). That passed our check. Against 9 measured levels in insulators, which are less surely assigned, HSE06 gave a value for 7, and was 0.54 eV off on average (8% of the insulator's calculated gap), mostly too low. That missed our marks, but beat predicting no change between like cases. Against 36 measured valence offsets at insulators, HSE06 was 0.73 eV off on average (36% of their size), mostly too low. That missed our marks, but beat predicting no change between like cases. HSE06's isotropic hyperfine couplings were a median of 22% from 9 measured ones. That missed our marks, but beat predicting no change between like cases. A 4×4 k-mesh moved r²SCAN's formation energies of seven defects by up to 0.03 eV (about 1%) in a stack on Si that is 12 Å wide, and a Si vacancy's by 0.18 eV (about 5%) in one of 11 Å. The search for forms had one round unless the method says two, and it can miss a lower one, above all in a glass. After one round, a harder search put some charge over 0.1 eV lower in r²SCAN in 18 of 70 random defects, by 0.55 eV on average (19% of those formation energies) and up to 1.3. After two, a third round did so in 8 of 50 others, by 0.47 eV on average (23% of those formation energies) and up to 1.0. A state with fewer than two unpaired electrons had our DFT code's light search for lower electronic states, and its standard one lowered none of 180 such states. In 139 defects, VASP's r²SCAN levels on the same structures differed by 0.02 eV on average (0.8% of the first layer's HSE06 gap).", "notes": ["In HSE06 these atoms have left their sites in the clean stack, by up to 2.4 Å: in charge +5, O218 and O250; in charge +4, Zn42, O218 and O250; in charge +3, Zn42 and O250. The energies and levels of such a charge include that rearrangement.", "In HSE06's charge +5, +4 and +3 the stack has rebonded well beyond the defect, and an atom over 5 Å away has moved by over 1 Å. Its energy and levels include that rearrangement.", "In HSE06's charge +4 and +3 the atoms that have moved or rebonded reach nearly or right across the cell, so that form may need its own periodic images. ", "A level within about 1 eV of an edge of amorphous InGa₃Zn₂O₈ may be that of a carrier which the glass traps by itself, beside the defect.", "In charge +3 it lies 6.3 Å into the amorphous InGa₃Zn₂O₈ from interface 2, amorphous InGa₃Zn₂O₈ over amorphous HfO₂.", "In HSE06 the valence band of amorphous HfO₂ reaches into the gap of amorphous InGa₃Zn₂O₈, to 0.37 eV, so a level or a Fermi level under that lies in that band.", "In the cell of twice the area, the stack rearranged far from the defect in charge +5, so that gives no check."], "conventions": "Edges, levels and orbitals count from each functional's own valence edge of amorphous InGa₃Zn₂O₈, where that layer comes nearest to the defect. A formation energy has the Fermi level there, and exchanges atoms with N₂ molecules and O₂ molecules. Atoms keep their numbers in the clean stack. The near atoms' places count from the defect's centre, with z across the layers. Each is at its periodic image nearest that, so a bond may cross the cell's edge. An IAO charge is an atom's charge in our DFT code's intrinsic atomic orbitals. A distortion includes any shift of whole layers against each other, which so small a cell can exaggerate.", "the_site_in_the_clean_stack_in_HSE06": {"atoms": [{"atom": "O65", "bonds_angstrom": ["Ga 1.845", "Ga 1.847", "In 2.160"], "bond_angles_degrees": [114.6, 119.6, 125.6], "iao_charge": -0.79}]}, "band_edges_eV": {"HSE06": {"amorphous InGa₃Zn₂O₈": {"valence": 0.0, "conduction": 2.86}, "amorphous HfO₂": {"valence": 0.37, "conduction": 5.92}}, "HISS": {"amorphous InGa₃Zn₂O₈": {"valence": 0.0, "conduction": 3.81}, "amorphous HfO₂": {"valence": 0.4, "conduction": 6.76}}, "TASK": {"amorphous InGa₃Zn₂O₈": {"valence": 0.0, "conduction": 2.71}, "amorphous HfO₂": {"valence": 0.23, "conduction": 5.55}}, "r²SCAN": {"amorphous InGa₃Zn₂O₈": {"valence": 0.0, "conduction": 1.71}, "amorphous HfO₂": {"valence": 0.26, "conduction": 4.7}}}, "lowest held charges as the Fermi level rises through the gap of amorphous InGa₃Zn₂O₈": {"HSE06": ["+5", "+4", "0", "−1"], "HISS": ["+5", "+4", "0", "−1"], "TASK": ["+5", "+4", "0", "−1"], "r²SCAN": ["+5", "+4", "0", "−1"]}, "charge_transition_levels": [{"charges": "+5/+4", "eV": {"HSE06": 1.1, "HISS": 1.57, "TASK": 0.27, "r²SCAN": 0.13}, "against amorphous InGa₃Zn₂O₈": {"in the gap": ["HSE06", "HISS", "TASK", "r²SCAN"]}, "in_HSE06": {"both_charges_can_be_the_lowest": true, "mass_weighted_distortion_angstrom_root_u": 20.3, "note": "The two charges differ in their bonds, so the distortion and any relaxation energy include that rebonding, which may have a barrier.", "from the edges of amorphous InGa₃Zn₂O₈, eV": {"over_valence": 1.1, "under_conduction": 1.76}, "from the edges of amorphous HfO₂, eV": {"over_valence": 0.73, "under_conduction": 4.82}, "at the fixed atoms of charge +5": {"vertical_level_eV": 3.06, "relaxation_energy_eV": 1.96}}}, {"charges": "+4/+3", "eV": {"HSE06": 1.91, "HISS": 2.46, "TASK": 1.1, "r²SCAN": 1.02}, "against amorphous InGa₃Zn₂O₈": {"in the gap": ["HSE06", "HISS", "TASK", "r²SCAN"]}, "in_HSE06": {"both_charges_can_be_the_lowest": false, "mass_weighted_distortion_angstrom_root_u": 11.1, "note": "The two charges differ in their bonds, so the distortion and any relaxation energy include that rebonding, which may have a barrier.", "from the edges of amorphous InGa₃Zn₂O₈, eV": {"over_valence": 1.91, "under_conduction": 0.95}, "from the edges of amorphous HfO₂, eV": {"over_valence": 1.54, "under_conduction": 4.01}, "at the fixed atoms of charge +4": {"vertical_level_eV": 3.45, "relaxation_energy_eV": 1.54}}}, {"charges": "+4/0", "eV": {"HSE06": 1.63, "HISS": 2.18, "TASK": 0.65, "r²SCAN": 0.64}, "against amorphous InGa₃Zn₂O₈": {"in the gap": ["HSE06", "HISS", "TASK", "r²SCAN"]}, "in_HSE06": {"both_charges_can_be_the_lowest": true, "mass_weighted_distortion_angstrom_root_u": 39.8, "note": "The two charges differ in their bonds, so the distortion and any relaxation energy include that rebonding, which may have a barrier.", "from the edges of amorphous InGa₃Zn₂O₈, eV": {"over_valence": 1.63, "under_conduction": 1.23}, "from the edges of amorphous HfO₂, eV": {"over_valence": 1.26, "under_conduction": 4.29}}}, {"charges": "+3/+1", "eV": {"HSE06": 1.53, "HISS": 2.16, "TASK": 0.52, "r²SCAN": 0.52}, "against amorphous InGa₃Zn₂O₈": {"in the gap": ["HSE06", "HISS", "TASK", "r²SCAN"]}, "in_HSE06": {"both_charges_can_be_the_lowest": false, "mass_weighted_distortion_angstrom_root_u": 38.5, "note": "The two charges differ in their bonds, so the distortion and any relaxation energy include that rebonding, which may have a barrier.", "from the edges of amorphous InGa₃Zn₂O₈, eV": {"over_valence": 1.53, "under_conduction": 1.33}, "from the edges of amorphous HfO₂, eV": {"over_valence": 1.16, "under_conduction": 4.39}}}, {"charges": "+1/0", "eV": {"HSE06": 1.56, "HISS": 1.95, "TASK": 0.44, "r²SCAN": 0.5}, "against amorphous InGa₃Zn₂O₈": {"in the gap": ["HSE06", "HISS", "TASK", "r²SCAN"]}, "in_HSE06": {"both_charges_can_be_the_lowest": false, "mass_weighted_distortion_angstrom_root_u": 9.7, "note": "The two charges differ in their bonds, so the distortion and any relaxation energy include that rebonding, which may have a barrier.", "from the edges of amorphous InGa₃Zn₂O₈, eV": {"over_valence": 1.56, "under_conduction": 1.3}, "from the edges of amorphous HfO₂, eV": {"over_valence": 1.19, "under_conduction": 4.36}, "eV in a cell of twice the area": 1.49}}, {"charges": "0/−1", "eV": {"HSE06": 1.75, "HISS": 2.32, "TASK": 1.04, "r²SCAN": 0.98}, "against amorphous InGa₃Zn₂O₈": {"in the gap": ["HSE06", "HISS", "TASK", "r²SCAN"]}, "in_HSE06": {"both_charges_can_be_the_lowest": true, "note": "The two charges differ in their bonds, so the distortion and any relaxation energy include that rebonding, which may have a barrier.", "from the edges of amorphous InGa₃Zn₂O₈, eV": {"over_valence": 1.75, "under_conduction": 1.11}, "from the edges of amorphous HfO₂, eV": {"over_valence": 1.38, "under_conduction": 4.17}, "at the fixed atoms of charge 0": {"vertical_level_eV": 2.96, "relaxation_energy_eV": 1.21}, "eV in a cell of twice the area": 1.73}}], "U = E(q+1) + E(q−1) − 2E(q), in eV, by q": {"+4": {"HSE06": 0.81, "HISS": 0.89, "TASK": 0.83, "r²SCAN": 0.89}, "0": {"HSE06": 0.19, "HISS": 0.38, "TASK": 0.6, "r²SCAN": 0.48}}, "charge_states": [{"charge": "+5", "formation_energy_eV": {"HSE06": -3.2, "HISS": -5.76, "r²SCAN": 1.64}, "in_HSE06": {"net_spin_moment_mu_B": 0, "atoms": [{"atom": "N261", "bonds_angstrom": {"O118": 1.201, "O250": 1.303}, "bond_angles_degrees": [114.5], "iao_charge": 0.39}, {"atom": "Ga2", "bonds_angstrom": {"O78": 1.848, "O212": 1.919, "O90": 1.943, "O91": 1.99, "O195": 2.053}, "iao_charge": 1.11, "iao_charge_in_the_clean_stack": 1.06}, {"atom": "O249", "bonds_angstrom": {"Ga3": 1.86, "Ga5": 1.877, "Zn42": 2.004}, "bond_angles_degrees": [90.4, 108.6, 117.1], "iao_charge": -0.9, "iao_charge_in_the_clean_stack": -0.88}, {"atom": "Ga3", "bonds_angstrom": {"O80": 1.847, "O249": 1.86, "O101": 1.881, "O95": 1.883}, "bond_angles_degrees": [104.9, 105.1, 107.4, 111.9, 111.9, 114.9], "iao_charge": 1.04, "iao_charge_in_the_clean_stack": 1.04}, {"atom": "O105", "bonds_angstrom": {"Ga5": 1.853, "Zn47": 2.029, "Ga17": 2.073, "In26": 2.385}, "bond_angles_degrees": [74.7, 102.9, 108.9, 111.6, 123.3, 132.2], "iao_charge": -0.88, "iao_charge_in_the_clean_stack": -0.9}, {"atom": "Ga5", "bonds_angstrom": {"O218": 1.812, "O105": 1.853, "O260": 1.869, "O249": 1.877}, "bond_angles_degrees": [90.8, 107.1, 111.6, 114.0, 114.7, 118.4], "iao_charge": 1.09, "iao_charge_in_the_clean_stack": 1.08}, {"atom": "O250", "bonds_angstrom": {"N261": 1.303, "Ga9": 2.053, "Ga17": 2.06}, "bond_angles_degrees": [112.0, 119.9, 125.4], "iao_charge": -0.39, "iao_charge_in_the_clean_stack": -0.77}, {"atom": "Ga6", "bonds_angstrom": {"O203": 1.879, "O75": 1.881, "O234": 1.883, "O240": 1.974, "O93": 2.068}, "iao_charge": 1.06, "iao_charge_in_the_clean_stack": 1.07}], "new_bonds_angstrom": {"Ga9–O104": 1.88, "Ga9–O218": 1.77, "Ga16–O203": 1.88, "Ga17–O105": 2.07, "Ga17–O250": 2.06, "Ga19–O213": 1.85, "In25–O69": 2.1, "Ga30–O83": 2.01, "Ga36–O102": 2.05, "Zn47–O95": 2.13, "Zn47–O119": 2.19, "Zn51–O113": 2.0, "O64–Hf173": 2.07, "O89–Hf174": 2.39, "O118–N261": 1.2, "O136–Hf147": 2.27, "O250–N261": 1.3}, "broken_bonds_angstrom": {"Ga2–O249": 3.09, "Ga3–O105": 3.45, "Ga5–O250": 3.25, "Ga6–O118": 2.49, "Ga9–O83": 2.99, "Ga14–O115": 2.83, "Ga15–O218": 3.4, "Ga16–O118": 2.33, "Ga19–O250": 4.37, "Ga20–O218": 2.73, "Ga21–O213": 3.17, "In25–O116": 3.0, "In38–O203": 3.38, "Zn42–O112": 3.22, "Zn47–O122": 3.28, "Zn51–O209": 3.24, "Zn56–O118": 2.74, "Zn60–O82": 2.7, "O64–Hf180": 3.16, "O89–Hf173": 3.0, "O109–Hf147": 3.15}, "largest_move_of_a_host_atom_angstrom": {"within 5 Å": 2.34, "beyond": 1.17}, "localised_orbitals": [{"eV": 2.49, "spin": "both", "filling": 0.0, "share_on_the_near_atoms": 0.94, "largest_shares": {"N261": 0.48, "O118": 0.27, "O250": 0.11}}], "included_correction_for_periodic_images_eV": 1.25, "near_atoms_angstrom": {"O250": [0.35, -0.54, 0.37], "N261": [-0.56, -0.17, -0.49], "O118": [-0.89, -1.03, -1.26], "Ga9": [-0.15, -0.71, 2.36], "Ga17": [2.09, -1.55, -0.08], "O245": [0.86, 1.74, -2.0], "O132": [-1.17, 0.75, 2.63], "In25": [-1.11, 2.2, -1.77], "O236": [2.91, -0.27, -1.2], "O122": [1.43, -2.41, -1.58], "Zn48": [-1.31, 2.5, 1.66], "O80": [0.8, 2.63, 1.79], "O121": [2.98, -0.72, 1.3], "O116": [-3.32, 0.48, -0.7], "O83": [-2.97, -0.97, 1.41], "O218": [-0.6, -2.43, 2.38], "O66": [-1.79, 3.12, -0.02], "Ga16": [-0.27, -3.17, -1.96], "Zn56": [-3.46, -1.42, -0.42], "Ga5": [0.08, -3.66, 1.24], "O240": [-1.84, 0.88, -3.3], "O105": [1.88, -3.28, 1.04], "O260": [-0.87, -3.81, -0.37], "O234": [0.26, -0.95, -3.91], "Ga6": [-1.6, -1.05, -3.65], "O101": [1.2, 4.28, -0.69], "Ga3": [1.16, 4.34, 1.19], "O203": [-1.54, -2.9, -3.33], "O90": [-1.76, 3.19, 3.43], "O93": [-3.63, -1.24, -3.28], "Zn47": [3.2, -4.55, 0.16], "Zn42": [-1.6, 5.43, 0.17], "O249": [-0.21, -5.48, 1.61], "O75": [-1.98, -0.6, -5.44], "In26": [3.17, -4.2, 2.83], "O78": [0.59, 4.16, 4.25], "O95": [2.85, 5.02, 1.69], "Ga2": [-1.16, 4.74, 4.44], "O195": [-0.96, -4.53, 5.52], "O91": [-1.8, 3.73, 6.04], "O212": [-2.97, 5.37, 4.4]}}, "higher_forms_without_the_electronic_search": {"r²SCAN": [{"eV_higher": 0.27, "net_spin_moment_mu_B": 0, "new_bonds_angstrom": {"Ga9–O218": 1.88, "Ga14–O121": 2.03, "Ga16–O203": 1.89, "Ga17–O250": 1.82, "Ga19–O213": 1.87, "In23–O79": 2.38, "In25–O69": 2.1, "In25–N261": 2.48, "Ga30–O83": 1.98, "Ga36–O102": 2.09, "In39–O204": 2.46, "Zn47–O95": 2.19, "Zn51–O113": 1.95, "Zn56–O185": 2.07, "Zn58–O63": 2.05, "O64–Hf173": 2.08, "O89–Hf174": 2.31, "O116–N261": 1.29, "O118–N261": 1.23, "O136–Hf147": 2.24, "Hf171–O255": 2.46}, "broken_bonds_angstrom": {"Ga2–O91": 2.82, "Ga2–O195": 2.92, "Ga3–O105": 3.04, "Ga6–O118": 2.49, "Ga14–O115": 3.0, "Ga15–O218": 3.26, "Ga16–O118": 2.55, "Ga19–O250": 4.18, "Ga21–O213": 3.2, "In23–O212": 2.96, "In25–O116": 2.97, "In28–O90": 2.98, "Ga30–O116": 2.73, "In38–O203": 3.24, "Zn42–O112": 3.22, "Zn47–O122": 3.2, "Zn51–O196": 2.41, "Zn51–O209": 3.28, "Zn56–O118": 2.49, "Zn58–O79": 2.91, "O64–Hf180": 3.02, "O89–Hf173": 3.12, "O109–Hf147": 3.14, "O136–Hf171": 2.97, "O140–Hf179": 2.9}}]}}, {"charge": "+4", "formation_energy_eV": {"HSE06": -2.09, "HISS": -4.2, "r²SCAN": 1.78}, "in_HSE06": {"net_spin_moment_mu_B": 1, "atoms": [{"atom": "N261", "bonds_angstrom": {"O118": 1.294, "O250": 1.397, "In25": 2.455}, "bond_angles_degrees": [110.2, 120.4, 127.9], "iao_charge": 0.16}, {"atom": "Ga2", "bonds_angstrom": {"O78": 1.869, "O212": 1.88, "O90": 1.882, "O249": 1.926}, "bond_angles_degrees": [91.4, 91.7, 94.5, 107.4, 119.6, 142.9], "iao_charge": 1.13, "iao_charge_in_the_clean_stack": 1.06}, {"atom": "O91", "bonds_angstrom": {"Hf147": 2.034, "Hf144": 2.095, "In23": 2.193}, "bond_angles_degrees": [94.8, 107.5, 147.1], "iao_charge": -0.79, "iao_charge_in_the_clean_stack": -0.76}, {"atom": "O195", "bonds_angstrom": {"Ga15": 1.861, "Hf143": 2.171, "Hf144": 2.278}, "bond_angles_degrees": [90.0, 98.1, 98.1], "iao_charge": -0.8, "iao_charge_in_the_clean_stack": -0.8}, {"atom": "Ga3", "bonds_angstrom": {"O80": 1.833, "O101": 1.856, "O95": 1.877, "O249": 1.934}, "bond_angles_degrees": [99.6, 103.8, 110.1, 112.5, 114.5, 115.0], "iao_charge": 1.03, "iao_charge_in_the_clean_stack": 1.04}, {"atom": "O105", "bonds_angstrom": {"Ga5": 1.831, "Zn47": 1.955, "In26": 2.211}, "bond_angles_degrees": [78.6, 124.7, 125.3], "iao_charge": -0.94, "iao_charge_in_the_clean_stack": -0.9}, {"atom": "Ga5", "bonds_angstrom": {"O105": 1.831, "O218": 1.832, "O260": 1.859, "O249": 1.878}, "bond_angles_degrees": [105.5, 106.0, 108.3, 110.5, 111.3, 115.1], "iao_charge": 1.11, "iao_charge_in_the_clean_stack": 1.08}, {"atom": "O250", "bonds_angstrom": {"N261": 1.397, "Ga9": 1.927, "Ga17": 1.935}, "bond_angles_degrees": [107.1, 116.7, 131.9], "iao_charge": -0.45, "iao_charge_in_the_clean_stack": -0.77}], "new_bonds_angstrom": {"Ga9–O218": 1.81, "Ga14–O121": 2.01, "Ga16–O203": 1.9, "Ga17–O250": 1.93, "Ga19–O213": 1.88, "Ga22–O245": 2.11, "In25–O69": 2.21, "In25–N261": 2.46, "Ga36–O102": 2.2, "Zn42–O69": 2.11, "Zn42–O101": 2.1, "Zn43–O74": 2.23, "Zn45–O236": 2.24, "Zn47–O95": 2.2, "Zn51–O113": 2.0, "O64–Hf173": 2.1, "O89–Hf174": 2.45, "O118–N261": 1.29, "O136–Hf147": 2.4, "O250–N261": 1.4}, "broken_bonds_angstrom": {"Ga2–O91": 2.84, "Ga2–O195": 2.65, "Ga3–O105": 3.19, "Ga5–O250": 3.5, "Ga14–O115": 3.05, "Ga15–O218": 3.3, "Ga16–O118": 2.31, "Ga19–O250": 4.63, "Ga21–O213": 3.18, "In23–O212": 2.65, "In25–O116": 2.93, "In38–O203": 3.06, "Zn42–O112": 3.88, "Zn42–O249": 2.84, "Zn43–O69": 3.01, "Zn45–O101": 3.02, "Zn47–O122": 3.04, "Zn51–O209": 3.18, "Zn56–O118": 2.3, "Zn59–O121": 2.54, "Zn60–O82": 2.58, "O64–Hf180": 3.09, "O89–Hf173": 2.93, "O109–Hf147": 3.14}, "largest_move_of_a_host_atom_angstrom": {"within 5 Å": 2.47, "beyond": 1.91}, "hirshfeld_spins": {"N261": 0.6, "O118": 0.21}, "hyperfine_couplings_MHz": [{"atom": "N261", "isotope": "N-14", "isotropic": 47.8, "principal_values": [5.8, 7.2, 130.3]}, {"atom": "O118", "isotope": "O-17", "isotropic": -22.1, "principal_values": [-97.7, 14.6, 16.8]}, {"atom": "Ga17", "isotope": "Ga-69", "isotropic": 79.9, "principal_values": [74.7, 76.5, 88.6]}, {"atom": "Ga9", "isotope": "Ga-69", "isotropic": 71.4, "principal_values": [65.4, 65.6, 83.2]}], "localised_orbitals": [{"eV": -0.48, "spin": "up", "filling": 1.0, "share_on_the_near_atoms": 0.45, "largest_shares": {"N261": 0.2, "O118": 0.12, "O250": 0.04, "O116": 0.03}}, {"eV": 3.09, "spin": "down", "filling": 0.0, "share_on_the_near_atoms": 0.88, "largest_shares": {"N261": 0.51, "O118": 0.17}}], "included_correction_for_periodic_images_eV": 0.88, "near_atoms_angstrom": {"O250": [0.07, -0.58, 0.23], "N261": [-0.62, -0.21, -0.92], "Ga17": [1.81, -1.23, -0.32], "O118": [-1.23, -1.24, -1.42], "Ga9": [-0.99, -0.92, 1.8], "O236": [2.49, 0.12, -1.44], "In25": [-1.13, 2.05, -1.72], "O132": [-1.13, 0.64, 2.67], "Zn48": [-1.33, 2.38, 1.67], "O122": [1.35, -2.49, -1.51], "O80": [0.73, 2.62, 1.79], "O121": [3.1, -0.85, 0.87], "O83": [-2.84, -1.05, 1.4], "O116": [-3.34, 0.46, -0.65], "O66": [-1.88, 2.87, -0.02], "O245": [0.86, 2.41, -2.32], "Zn56": [-3.34, -1.46, -0.52], "O218": [-1.05, -2.65, 2.34], "Ga16": [-0.33, -3.31, -1.92], "O260": [-0.94, -3.97, -0.34], "O105": [1.65, -3.52, 1.33], "Ga5": [-0.15, -3.89, 1.34], "O101": [0.66, 4.56, -0.54], "Ga3": [1.09, 4.34, 1.25], "O90": [-1.82, 3.07, 3.4], "Zn47": [2.96, -4.42, 0.2], "O249": [-0.32, 5.38, 2.06], "O95": [2.83, 4.92, 1.64], "O78": [0.51, 4.02, 4.33], "In26": [3.1, -4.24, 2.84], "Ga2": [-1.08, 4.77, 3.72], "Ga15": [-1.85, -2.82, 5.54], "In23": [-3.51, 2.97, 4.83], "O195": [-0.88, -4.41, 5.63], "Hf147": [-1.09, 1.95, 7.01], "O91": [-1.9, 3.62, 6.18], "O212": [-2.74, 5.45, 4.28], "Hf143": [0.17, -4.03, 7.49], "Hf144": [-2.7, -5.47, 6.49]}}, "higher_forms_without_the_electronic_search": {"HSE06": [{"eV_higher": 0.08, "net_spin_moment_mu_B": 1, "new_bonds_angstrom": {"Ga9–O104": 1.91, "Ga9–O218": 1.78, "Ga16–O203": 1.91, "Ga17–O250": 1.94, "Ga19–O213": 1.86, "In25–O69": 2.16, "In25–N261": 2.51, "Ga30–O83": 1.96, "Ga36–O102": 2.11, "Zn47–O119": 2.2, "Zn51–O113": 2.02, "O64–Hf173": 2.08, "O89–Hf174": 2.38, "O118–N261": 1.33, "O136–Hf147": 2.33, "O250–N261": 1.37}, "broken_bonds_angstrom": {"Ga2–O249": 2.89, "Ga3–O105": 3.11, "Ga5–O250": 3.47, "Ga9–O83": 2.98, "Ga10–O107": 2.35, "Ga15–O218": 3.37, "Ga19–O250": 4.51, "Ga20–O218": 2.81, "Ga21–O213": 3.06, "In25–O116": 3.04, "In38–O203": 3.29, "Zn42–O112": 3.23, "Zn47–O122": 3.21, "Zn51–O209": 3.23, "Zn60–O82": 2.45, "O64–Hf180": 3.15, "O89–Hf173": 3.0, "O109–Hf147": 3.17}}], "r²SCAN": [{"eV_higher": 0.17, "net_spin_moment_mu_B": 1, "new_bonds_angstrom": {"Ga9–O104": 1.92, "Ga9–O218": 1.8, "Ga16–O203": 1.92, "Ga17–O250": 1.94, "Ga19–O213": 1.86, "In25–O69": 2.18, "In25–N261": 2.52, "Ga30–O83": 1.97, "Ga36–O102": 2.13, "Zn42–O66": 2.26, "Zn47–O119": 2.23, "Zn51–O113": 2.02, "O64–Hf173": 2.09, "O89–Hf174": 2.37, "O118–N261": 1.34, "O136–Hf147": 2.38, "O250–N261": 1.39}, "broken_bonds_angstrom": {"Ga2–O249": 2.76, "Ga3–O105": 3.16, "Ga5–O250": 3.44, "Ga9–O83": 2.91, "Ga10–O107": 2.36, "Ga15–O218": 3.29, "Ga19–O250": 4.47, "Ga20–O218": 2.66, "Ga21–O213": 3.06, "In25–O116": 2.95, "In38–O203": 3.3, "Zn42–O112": 3.23, "Zn47–O122": 3.18, "Zn51–O209": 3.23, "Zn60–O82": 2.39, "O64–Hf180": 3.13, "O89–Hf173": 3.0, "O109–Hf147": 3.19}}, {"eV_higher": 0.25, "net_spin_moment_mu_B": 1, "new_bonds_angstrom": {"Ga9–O218": 1.83, "Ga14–O121": 2.17, "Ga16–O203": 1.9, "Ga17–O105": 2.17, "Ga17–O250": 1.99, "Ga19–O213": 1.88, "In25–O69": 2.19, "In25–N261": 2.51, "Ga36–O102": 2.17, "Zn42–O66": 2.17, "Zn47–O95": 2.13, "Zn51–O113": 2.03, "O64–Hf173": 2.09, "O89–Hf174": 2.38, "O118–N261": 1.32, "O136–Hf147": 2.36, "O250–N261": 1.42}, "broken_bonds_angstrom": {"Ga2–O249": 2.94, "Ga3–O105": 3.46, "Ga5–O250": 3.26, "Ga14–O115": 3.09, "Ga15–O218": 3.23, "Ga19–O250": 4.49, "Ga21–O213": 3.11, "In25–O116": 2.77, "In38–O203": 3.22, "Zn42–O112": 3.29, "Zn47–O122": 3.18, "Zn51–O209": 3.17, "Zn60–O82": 2.45, "O64–Hf180": 3.13, "O89–Hf173": 2.99, "O109–Hf147": 3.18}}]}}, {"charge": "+3", "formation_energy_eV": {"HSE06": -0.18, "HISS": -1.74, "r²SCAN": 2.8}, "in_HSE06": {"net_spin_moment_mu_B": 0, "atoms": [{"atom": "N261", "bonds_angstrom": {"O118": 1.406, "O250": 1.467, "Ga17": 2.091, "In25": 2.309}, "bond_angles_degrees": [62.2, 107.7, 112.9, 115.8, 119.1, 126.5], "iao_charge": -0.13}, {"atom": "Ga2", "bonds_angstrom": {"O90": 1.869, "O78": 1.871, "O212": 1.884, "O249": 1.912}, "bond_angles_degrees": [92.5, 93.0, 95.2, 106.3, 118.4, 142.7], "iao_charge": 1.12, "iao_charge_in_the_clean_stack": 1.06}, {"atom": "O91", "bonds_angstrom": {"Hf147": 2.021, "Hf144": 2.086, "In23": 2.212}, "bond_angles_degrees": [94.8, 106.6, 147.4], "iao_charge": -0.78, "iao_charge_in_the_clean_stack": -0.76}, {"atom": "O195", "bonds_angstrom": {"Ga15": 1.855, "Hf143": 2.171, "Hf144": 2.29}, "bond_angles_degrees": [89.8, 98.0, 98.4], "iao_charge": -0.8, "iao_charge_in_the_clean_stack": -0.8}, {"atom": "Ga3", "bonds_angstrom": {"O95": 1.848, "O80": 1.851, "O101": 1.869, "O249": 1.974}, "bond_angles_degrees": [98.8, 100.7, 108.4, 110.7, 116.6, 120.0], "iao_charge": 1.04, "iao_charge_in_the_clean_stack": 1.04}, {"atom": "O105", "bonds_angstrom": {"Ga5": 1.803, "Zn47": 1.879, "In26": 2.154}, "bond_angles_degrees": [87.1, 123.2, 137.2], "iao_charge": -0.96, "iao_charge_in_the_clean_stack": -0.9}, {"atom": "Ga5", "bonds_angstrom": {"O105": 1.803, "O218": 1.847, "O260": 1.858, "O249": 1.878}, "bond_angles_degrees": [100.8, 104.9, 110.5, 111.1, 113.0, 116.1], "iao_charge": 1.11, "iao_charge_in_the_clean_stack": 1.08}, {"atom": "O250", "bonds_angstrom": {"N261": 1.467, "Ga9": 1.845, "Ga17": 1.914}, "bond_angles_degrees": [75.1, 130.2, 149.6], "iao_charge": -0.5, "iao_charge_in_the_clean_stack": -0.77}], "new_bonds_angstrom": {"Ga9–O218": 1.84, "Ga14–O121": 1.99, "Ga16–O203": 1.94, "Ga17–O250": 1.91, "Ga17–N261": 2.09, "Ga19–O213": 1.88, "Ga22–O245": 2.08, "In25–O69": 2.41, "In25–N261": 2.31, "Ga30–O83": 2.08, "Zn42–O69": 2.09, "Zn42–O101": 2.07, "Zn43–O74": 2.25, "Zn45–O236": 2.24, "Zn51–O113": 2.02, "O64–Hf173": 2.11, "O89–Hf174": 2.41, "O118–N261": 1.41, "O136–Hf147": 2.46, "O250–N261": 1.47}, "broken_bonds_angstrom": {"Ga2–O91": 2.81, "Ga2–O195": 2.67, "Ga3–O105": 3.06, "Ga5–O250": 3.54, "Ga8–O211": 2.78, "Ga14–O115": 3.01, "Ga15–O218": 3.2, "Ga19–O250": 4.56, "Ga21–O213": 3.12, "In23–O212": 2.68, "In25–O116": 2.82, "In38–O203": 2.95, "Zn42–O112": 3.97, "Zn42–O249": 2.73, "Zn43–O69": 3.04, "Zn45–O101": 2.79, "Zn51–O209": 3.25, "Zn60–O82": 2.31, "O64–Hf180": 3.07, "O89–Hf173": 2.96, "O109–Hf147": 3.15}, "largest_move_of_a_host_atom_angstrom": {"within 5 Å": 2.38, "beyond": 1.96}, "localised_orbitals": [{"eV": 0.29, "spin": "both", "filling": 1.0, "share_on_the_near_atoms": 0.9, "largest_shares": {"N261": 0.44, "O118": 0.15, "O250": 0.12}}], "included_correction_for_periodic_images_eV": 0.53, "near_atoms_angstrom": {"O250": [0.01, -0.55, 0.39], "N261": [-0.35, -0.28, -1.01], "Ga17": [1.62, -0.88, -0.6], "O118": [-1.16, -1.33, -1.46], "Ga9": [-1.07, -0.92, 1.84], "In25": [-1.04, 1.84, -1.6], "O236": [2.52, 0.32, -1.67], "O132": [-1.14, 0.62, 2.76], "O121": [2.94, -0.67, 0.69], "Zn48": [-1.33, 2.34, 1.71], "O122": [1.45, -2.51, -1.4], "O80": [0.71, 2.6, 1.79], "O66": [-1.85, 2.81, 0.0], "O83": [-2.91, -1.02, 1.4], "O116": [-3.31, 0.46, -0.66], "O245": [0.85, 2.44, -2.32], "Zn56": [-3.1, -1.47, -0.59], "Ga16": [-0.32, -3.25, -1.87], "O218": [-1.23, -2.66, 2.42], "O260": [-0.95, -3.99, -0.32], "Ga5": [-0.32, -3.92, 1.43], "O105": [1.46, -3.64, 1.52], "Zn47": [2.61, -3.8, 0.04], "O101": [0.73, 4.53, -0.52], "Ga3": [1.12, 4.33, 1.3], "O90": [-1.89, 3.05, 3.42], "O249": [-0.42, 5.31, 2.04], "O95": [2.84, 4.77, 1.83], "O78": [0.47, 4.01, 4.35], "In26": [3.1, -4.31, 2.74], "Ga2": [-1.14, 4.73, 3.72], "Ga15": [-1.88, -2.82, 5.55], "In23": [-3.56, 2.96, 4.85], "O195": [-0.9, -4.4, 5.62], "Hf147": [-1.12, 1.96, 6.99], "O91": [-1.92, 3.63, 6.18], "O212": [-2.78, 5.46, 4.29], "Hf143": [0.16, -4.03, 7.48], "Hf144": [-2.73, -5.47, 6.5]}}}, {"charge": "+1", "formation_energy_eV": {"HSE06": 2.88, "HISS": 2.58, "r²SCAN": 3.84}, "in_HSE06": {"net_spin_moment_mu_B": 0, "atoms": [{"atom": "N261", "bonds_angstrom": {"O118": 1.493, "Ga17": 1.967, "Ga9": 1.97, "In25": 2.31}, "bond_angles_degrees": [100.2, 105.4, 106.0, 109.7, 117.0, 117.8], "iao_charge": -0.51}, {"atom": "Ga6", "bonds_angstrom": {"O203": 1.892, "O234": 1.907, "O75": 1.962, "O93": 1.988, "O240": 2.092}, "iao_charge": 1.06, "iao_charge_in_the_clean_stack": 1.07}, {"atom": "O118", "bonds_angstrom": {"N261": 1.493, "Ga16": 1.906, "Zn56": 2.187}, "bond_angles_degrees": [108.8, 108.8, 111.1], "iao_charge": -0.55, "iao_charge_in_the_clean_stack": -0.91}, {"atom": "Ga13", "bonds_angstrom": {"O102": 1.851, "O110": 1.927, "O206": 1.953, "O222": 1.985, "O107": 2.038}, "iao_charge": 1.04, "iao_charge_in_the_clean_stack": 1.02}, {"atom": "O231", "bonds_angstrom": {"Ga10": 2.04, "In24": 2.08, "In32": 2.099}, "bond_angles_degrees": [102.6, 110.1, 114.4], "iao_charge": -0.84, "iao_charge_in_the_clean_stack": -0.94}, {"atom": "In32", "bonds_angstrom": {"O231": 2.099, "O70": 2.112, "O230": 2.133, "O192": 2.198, "O75": 2.227}, "iao_charge": 1.19, "iao_charge_in_the_clean_stack": 1.19}, {"atom": "O93", "bonds_angstrom": {"Ga6": 1.988, "Zn56": 2.16, "In24": 2.215, "In37": 2.228}, "bond_angles_degrees": [89.4, 94.5, 100.8, 104.9, 127.0, 129.1], "iao_charge": -0.89, "iao_charge_in_the_clean_stack": -0.83}, {"atom": "Ga40", "bonds_angstrom": {"O68": 1.797, "O134": 1.848, "O77": 1.877, "O122": 1.976}, "bond_angles_degrees": [85.5, 96.5, 109.9, 114.3, 124.3, 127.0], "iao_charge": 1.1, "iao_charge_in_the_clean_stack": 1.1}], "new_bonds_angstrom": {"Ga9–N261": 1.97, "Ga10–O231": 2.04, "Ga17–N261": 1.97, "In25–N261": 2.31, "Zn56–O93": 2.16, "O118–N261": 1.49}, "broken_bonds_angstrom": {"Ga6–O118": 2.38, "Ga13–O231": 2.55, "In32–O93": 2.95, "Ga40–O123": 2.87, "Zn44–O231": 2.76}, "largest_move_of_a_host_atom_angstrom": {"within 5 Å": 0.74, "beyond": 0.69}, "included_correction_for_periodic_images_eV": 0.07, "near_atoms_angstrom": {"N261": [-0.23, -0.37, -0.36], "Ga9": [-0.84, -0.73, 1.47], "Ga17": [1.71, -0.7, -0.33], "O118": [-0.9, -1.39, -1.23], "In25": [-0.97, 1.58, -1.36], "O132": [-1.01, 0.74, 2.54], "O250": [0.45, -1.82, 2.26], "O245": [0.9, 2.03, -2.01], "O121": [2.74, -0.57, 1.18], "O122": [1.72, -2.43, -1.04], "O83": [-2.63, -1.24, 1.37], "O236": [2.92, 0.13, -1.42], "O116": [-3.15, 0.47, -0.63], "Ga16": [-0.09, -3.1, -1.02], "O66": [-1.83, 2.84, 0.0], "Zn48": [-1.21, 2.64, 1.73], "Zn56": [-3.0, -1.52, -0.65], "O240": [-1.74, 0.85, -3.2], "O234": [0.39, -0.72, -3.79], "Ga6": [-1.44, -1.2, -3.53], "O93": [-3.28, -1.32, -2.78], "In37": [-3.83, 0.84, -2.68], "Ga40": [2.76, -3.07, -2.59], "O203": [-1.3, -3.01, -4.06], "O77": [4.35, -2.09, -2.73], "O134": [2.24, -2.88, -4.35], "O68": [2.92, -4.61, -1.67], "O75": [-1.94, -0.61, -5.33], "In24": [-4.66, -3.05, -2.75], "O70": [-4.58, 0.79, -4.74], "Ga10": [-2.57, -4.04, -4.98], "In32": [-4.1, -1.08, -5.6], "O231": [-4.32, -3.01, -4.8], "O222": [-3.34, -5.25, -3.71], "O230": [4.8, -1.18, -5.98], "O206": [5.25, -4.84, -3.05], "O102": [-5.12, 3.69, -4.76], "O110": [4.31, -4.98, -5.57], "Ga13": [-5.01, -5.46, -4.75], "O107": [-3.77, -5.12, -6.33], "O192": [-4.3, -1.53, -7.75]}}, "change of HSE06's formation energy in a cell of twice the area, eV": 0.07, "higher_forms_without_the_electronic_search": {"r²SCAN": [{"eV_higher": 0.29, "net_spin_moment_mu_B": 0, "new_bonds_angstrom": {"Ga9–N261": 1.9, "Ga10–O231": 2.12, "Ga17–O234": 2.02, "Ga17–O245": 2.09, "Ga17–N261": 1.93, "In25–O69": 2.24, "In25–N261": 2.26, "Zn54–O96": 1.96, "O121–N261": 1.53}, "broken_bonds_angstrom": {"Ga14–O115": 2.81, "In25–O116": 3.17, "Ga29–O121": 4.26, "Ga40–O123": 2.92, "Zn43–O69": 2.4, "Zn44–O231": 2.46, "Zn50–O96": 2.52, "Zn54–O234": 2.98, "O67–Hf145": 3.03}}, {"eV_higher": 0.9, "net_spin_moment_mu_B": 0, "new_bonds_angstrom": {"Ga9–N261": 1.87, "Ga17–N261": 1.87, "In25–N261": 2.13}}, {"eV_higher": 1.47, "net_spin_moment_mu_B": 0, "new_bonds_angstrom": {"Ga9–N261": 1.8, "Ga16–N261": 2.27, "Ga17–N261": 1.9, "In25–O69": 2.13, "Ga36–O102": 2.11, "O250–N261": 1.56}, "broken_bonds_angstrom": {"In25–O116": 3.02}}]}}, {"charge": "0", "formation_energy_eV": {"HSE06": 4.44, "HISS": 4.53, "r²SCAN": 4.34}, "in_HSE06": {"net_spin_moment_mu_B": 1, "atoms": [{"atom": "N261", "bonds_angstrom": {"Ga17": 1.905, "Ga9": 1.906, "In25": 2.175}, "bond_angles_degrees": [111.6, 122.5, 125.8], "iao_charge": -0.62}], "new_bonds_angstrom": {"Ga9–N261": 1.91, "Ga17–N261": 1.9, "In25–N261": 2.18}, "largest_move_of_a_host_atom_angstrom": {"within 5 Å": 0.17, "beyond": 0.05}, "hirshfeld_spins": {"N261": 0.78}, "hyperfine_couplings_MHz": [{"atom": "In25", "isotope": "In-115", "isotropic": -145.4, "principal_values": [-154.6, -143.8, -138.0]}, {"atom": "Ga17", "isotope": "Ga-69", "isotropic": -133.7, "principal_values": [-137.9, -136.6, -126.5]}, {"atom": "Ga9", "isotope": "Ga-69", "isotropic": -125.0, "principal_values": [-130.6, -125.9, -118.4]}, {"atom": "N261", "isotope": "N-14", "isotropic": 33.3, "principal_values": [-7.1, -6.7, 113.7]}], "localised_orbitals": [{"eV": 2.72, "spin": "down", "filling": 0.0, "share_on_the_near_atoms": 0.91, "largest_shares": {"N261": 0.68}}], "included_correction_for_periodic_images_eV": 0.0, "near_atoms_angstrom": {"N261": [0.0, 0.0, 0.0], "Ga17": [1.78, -0.63, -0.21], "Ga9": [-0.79, -0.67, 1.6], "In25": [-1.02, 1.41, -1.31], "O118": [-1.3, -1.67, -1.65], "O132": [-1.01, 0.78, 2.68], "O250": [0.46, -1.82, 2.33], "O122": [1.63, -2.33, -0.96], "O245": [0.77, 2.1, -2.08], "O121": [2.8, -0.61, 1.3], "O83": [-2.58, -1.2, 1.4], "O236": [2.92, 0.24, -1.34], "Ga16": [-0.19, -3.01, -1.15], "O116": [-3.19, 0.34, -0.71], "O66": [-1.91, 2.71, 0.03], "Zn48": [-1.21, 2.66, 1.75], "Zn56": [-2.94, -1.64, -0.59]}}, "change of HSE06's formation energy in a cell of twice the area, eV": 0.0, "higher_forms_without_the_electronic_search": {"r²SCAN": [{"eV_higher": 0.74, "net_spin_moment_mu_B": 1, "new_bonds_angstrom": {"Ga9–N261": 1.9, "Ga17–N261": 1.85, "In25–O69": 2.16, "Ga36–O102": 2.15, "Zn47–O121": 1.95, "Zn59–N261": 2.03}, "broken_bonds_angstrom": {"In25–O116": 3.03, "In28–O90": 2.84, "Ga40–O123": 2.78, "Zn47–O122": 2.54, "Zn59–O121": 3.44, "Zn59–O209": 2.83, "O109–Hf147": 2.9}}, {"eV_higher": 1.03, "net_spin_moment_mu_B": 1, "new_bonds_angstrom": {"Ga9–N261": 1.85, "Ga16–N261": 2.11, "Ga17–N261": 1.86, "In25–O69": 2.15, "In25–O220": 2.5, "Ga36–O102": 2.11}, "broken_bonds_angstrom": {"In25–O116": 3.1}}]}}, {"charge": "−1", "formation_energy_eV": {"HSE06": 6.19, "HISS": 6.85, "r²SCAN": 5.32}, "in_HSE06": {"net_spin_moment_mu_B": 0, "atoms": [{"atom": "N261", "bonds_angstrom": {"Ga17": 1.863, "Ga9": 1.884, "Zn59": 2.086, "In25": 2.16}, "bond_angles_degrees": [88.4, 102.3, 112.8, 114.4, 115.5, 119.0], "iao_charge": -1.05}, {"atom": "In25", "bonds_angstrom": {"O245": 2.083, "O66": 2.098, "O240": 2.159, "N261": 2.16}, "bond_angles_degrees": [92.1, 92.5, 99.7, 118.2, 119.2, 132.4], "iao_charge": 1.16, "iao_charge_in_the_clean_stack": 1.24}, {"atom": "O116", "bonds_angstrom": {"Ga30": 1.859, "Zn56": 1.994, "In37": 2.163}, "bond_angles_degrees": [102.5, 112.1, 131.1], "iao_charge": -0.93, "iao_charge_in_the_clean_stack": -0.9}, {"atom": "Ga40", "bonds_angstrom": {"O68": 1.808, "O134": 1.855, "O122": 1.88, "O77": 1.891}, "bond_angles_degrees": [93.1, 96.5, 105.9, 110.1, 116.2, 134.1], "iao_charge": 1.09, "iao_charge_in_the_clean_stack": 1.1}, {"atom": "O123", "bonds_angstrom": {"Ga16": 1.795, "Ga22": 1.82, "In38": 2.308}, "bond_angles_degrees": [101.6, 126.9, 130.0], "iao_charge": -0.8, "iao_charge_in_the_clean_stack": -0.78}, {"atom": "Zn47", "bonds_angstrom": {"O68": 1.916, "O105": 1.962, "O121": 1.974, "O211": 2.086}, "bond_angles_degrees": [82.3, 101.7, 103.5, 103.5, 119.5, 133.6], "iao_charge": 1.55, "iao_charge_in_the_clean_stack": 1.54}, {"atom": "O122", "bonds_angstrom": {"Ga17": 1.838, "Ga40": 1.88, "Ga16": 1.901}, "bond_angles_degrees": [116.5, 118.0, 125.5], "iao_charge": -0.81, "iao_charge_in_the_clean_stack": -0.85}, {"atom": "Zn59", "bonds_angstrom": {"O104": 1.963, "O80": 1.968, "O188": 1.984, "N261": 2.086}, "bond_angles_degrees": [95.1, 104.9, 105.1, 105.2, 120.0, 122.1], "iao_charge": 1.51, "iao_charge_in_the_clean_stack": 1.54}], "new_bonds_angstrom": {"Ga9–N261": 1.88, "Ga17–N261": 1.86, "In25–N261": 2.16, "Zn47–O121": 1.97, "Zn59–N261": 2.09, "O89–Hf174": 2.77}, "broken_bonds_angstrom": {"In25–O116": 2.7, "Ga40–O123": 2.72, "Zn47–O122": 2.44, "Zn59–O121": 3.33, "Zn59–O209": 3.09, "O109–Hf147": 2.99}, "largest_move_of_a_host_atom_angstrom": {"within 5 Å": 1.16, "beyond": 0.38}, "included_correction_for_periodic_images_eV": 0.06, "near_atoms_angstrom": {"N261": [0.28, 0.29, 0.18], "Ga9": [-0.67, -0.52, 1.6], "Ga17": [1.7, -0.75, -0.43], "In25": [-0.93, 1.36, -1.26], "Zn59": [1.66, 1.48, 1.2], "O118": [-1.42, -1.73, -1.7], "O122": [1.39, -2.25, -1.45], "O250": [0.45, -1.78, 2.38], "O83": [-2.46, -1.16, 1.42], "O132": [-0.99, 0.87, 2.77], "O245": [0.75, 2.18, -2.17], "O236": [2.89, 0.27, -1.37], "O66": [-2.04, 2.57, 0.05], "O121": [2.83, -1.6, 0.72], "Ga16": [-0.31, -3.1, -1.29], "O116": [-3.33, 0.25, -0.69], "Zn56": [-2.94, -1.69, -0.5], "Zn48": [-1.37, 2.68, 1.79], "O104": [1.87, 0.63, 2.96], "O80": [0.61, 3.01, 1.86], "O240": [-1.8, 0.78, -3.15], "O188": [3.23, 2.28, 0.29], "Ga30": [-4.13, 0.66, 0.94], "Zn47": [2.7, -3.49, 0.19], "Ga40": [2.63, -3.06, -2.6], "In37": [-3.88, 0.78, -2.72], "O105": [1.57, -4.28, 1.59], "O123": [0.24, -4.36, -2.44], "Ga22": [0.35, 4.85, -2.12], "O77": [4.22, -2.05, -2.66], "O68": [2.94, -4.42, -1.47], "O134": [2.25, -2.94, -4.42], "O211": [4.59, -3.58, 1.08], "In38": [0.48, -4.28, -4.73]}}, "change of HSE06's formation energy in a cell of twice the area, eV": -0.02, "higher_forms_without_the_electronic_search": {"HSE06": [{"eV_higher": 0.12, "net_spin_moment_mu_B": 0, "new_bonds_angstrom": {"Ga9–N261": 1.82, "Ga17–N261": 1.82, "In25–N261": 2.06}}], "r²SCAN": [{"eV_higher": 0.1, "net_spin_moment_mu_B": 0, "new_bonds_angstrom": {"Ga9–N261": 1.82, "Ga17–N261": 1.82, "In25–N261": 2.07}}, {"eV_higher": 0.14, "net_spin_moment_mu_B": 0, "new_bonds_angstrom": {"Ga9–N261": 1.83, "Ga17–N261": 1.82, "In25–N261": 2.09, "Zn47–O121": 2.0}, "broken_bonds_angstrom": {"Ga40–O123": 2.6, "Zn59–O121": 3.41}}]}}], "agreement_of_the_functionals": {"formation_energies_of_one_sign": "3 of 6"}, "run_times": ["r²SCAN relaxation in our DFT code, 20 runs (260 atoms): 158 to 1,885 s each on 16 vCPUs (AMD EPYC, Intel Xeon).", "search of the defect's forms with the learned potential PET-MAD, 2 runs (260 atoms): 387 to 680 s each on 16 vCPUs (AMD EPYC).", "r²SCAN single point with a search for lower states in our DFT code, 4 runs (260 atoms): 186 to 247 s each on 32 vCPUs (AMD EPYC).", "r²SCAN rough single points on the proposed forms in our DFT code, 3 runs (260 atoms): 282 to 435 s each on 16 vCPUs (Intel Xeon).", "relaxations with a learned potential, and not DFT, 6 runs (260 atoms): 7 to 18 s each on one shared H100.", "HSE06 relaxation in our DFT code (260 atoms): 405 s on 32 vCPUs (AMD EPYC).", "HSE06 single point with a search for lower states in our DFT code (260 atoms): 1,134 s on 32 vCPUs (AMD EPYC).", "HSE06 relaxation in our DFT code, 5 runs (260 to 520 atoms): 21 to 54 s each on one H200.", "HSE06 single point with a search for lower states in our DFT code, 3 runs (260 atoms): 58 to 62 s each on one H200.", "r²SCAN relaxation in our DFT code, 10 runs (260 atoms): 22 to 58 s each on one H100.", "r²SCAN single point with a search for lower states in our DFT code, 3 runs (260 atoms): 26 to 31 s each on one H100.", "HSE06 relaxation in our DFT code, 10 runs (260 to 520 atoms): 31 to 236 s each on one H100.", "HSE06 single point with a search for lower states in our DFT code, 8 runs (260 atoms): 58 to 296 s each on one H100.", "HISS single point with a search for lower states in our DFT code, 3 runs (260 atoms): 69 to 105 s each on one H100.", "HISS single point with a search for lower states in our DFT code (260 atoms): 1,857 s on 32 vCPUs (Intel Xeon).", "HISS single point with a search for lower states in our DFT code, 3 runs (260 atoms): 77 to 80 s each on one H200.", "TASK single point with a search for lower states in our DFT code, 3 runs (260 atoms): 19 to 21 s each on one H100.", "TASK single point with a search for lower states in our DFT code, 4 runs (260 atoms): 181 to 362 s each on 32 vCPUs (AMD EPYC, Intel Xeon)."]}